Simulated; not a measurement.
{"formula": "MoBe2", "space_group": "P6_3/mmc", "property": "surface energy and work function", "of": {"face": "(1 0 -1 0)", "terminations": ["2 Be, with 2 Be at 0.65 Å and 2 Be at 1.30 Å beneath it as cut", "Mo2Be, with Mo2Be at 1.27 Å beneath it as cut"]}, "method": {"name": "r²SCAN on a slab", "program": "dft", "known_error": "In our r²SCAN tests, work functions were 0.2 eV too low on average and up to 0.7 (37 faces of 16 crystals), and five elements' mean surface energies within 21% of measurement; compounds' are untested."}, "notes": ["The surface stress is rough: in our test on one face of a metal, it went from 0.8 to 1.9 N/m with the mesh and the thickness.", "The cut breaks 55.6 Mo–Be (2.60 to 2.61 Å), 18.5 Be–Be (2.18 to 2.26 Å) and 6.2 Mo–Mo (2.72 Å) bonds per nm², for the two new faces together.", "The slab's two sides differ, so its energy and stress are their means, and any pair of numbers is in the order of the terminations.", "The slab is bare and stoichiometric. A learned potential (PET-OMat) chose its cut and starting positions, from which r²SCAN relaxed it, with its middle held. A reconstruction may have been missed, and no other thickness was tried."], "values": {"mean_surface_energy_J_per_m2": 3.25, "work_function_eV": [4.7, 4.1], "mean_tensile_surface_stress_averaged_over_directions_N_per_m": 2.0, "outer_atoms_move_out_from_slab_middle_A": [{"Be": -0.2}, {"Be": -0.05, "Mo": -0.12}]}, "structure": {"cell": {"a": 4.437, "c": 7.291}, "sites": [["Mo", "4f", "1/3", "2/3", 0.0623], ["Be", "2a", 0, 0, 0], ["Be", "6h", 0.8303, 0.6606, 0.25]], "relaxed_in": "r²SCAN", "starting_structure": "a calculated one from the Materials Project", "slab": {"atoms": 36, "thickness_A": 11.5, "surface_cell": {"a": 4.44, "b": 7.29, "gamma": 90.0}}}, "ground_state": {"method": "r²SCAN", "program": "dft", "energy_above_hull_meV_per_atom": 0, "magnetic_order": "none"}, "notes_on_the_results": {"notes": ["Another cut of this face gives 3.29 J/m², as the mean of its two sides.", "Another cut of this face gives 3.27 J/m²."]}, "run_times": {"this_property": ["The learned potential PET-OMat, first guess at the structure, which DFT may not use (12 atoms): 7 s on 4 vCPUs (Intel Xeon).", "The learned potential PET-OMat, screening and relaxations of candidate slabs, 3 runs (at most 112 atoms): from 53 s (1 face) to 2.7 min (12 faces) on 16 vCPUs, summing to 5.1 min.", "r²SCAN relaxation in a fixed cell, 6 runs (cell with vacuum): from 12 s (24 atoms, 81 k-points, 5 steps) to 1.7 min (72 atoms, 25 k-points, 5 steps) on 16 vCPUs (AMD EPYC), summing to 4.3 min.", "r²SCAN single point, 9 runs: from 12 s (24 atoms, 169 k-points, cell with vacuum) to 1.9 min (72 atoms, 49 k-points, cell with vacuum) on 16 vCPUs (AMD EPYC), summing to 6.8 min.", "r²SCAN single point, 2 runs (12 atoms): 12 s (1,521 k-points) and 46 s (1,768 k-points) on 4 vCPUs (AMD EPYC).", "Together these used 4.4 vCPU-hours.", "These runs were for 6 cuts of its faces together."]}}